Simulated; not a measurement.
{"material": "amorphous SiO₂/largely crystalline HfO₂ with an oxide layer of 50% Ca and 50% Po", "family": "dipole layers between amorphous silica and largely crystalline hafnia", "design": {"dopant": "Ca", "codopant": "Po", "share": 50}, "added_cations_1e14_per_cm2": {"Ca": 3.63, "Po": 3.63}, "method": "Learned potentials made this structure. NEP89 quenched the two films, and PET-MAD relaxed them, and then, with every mass set to 25 u, melted the middle of the stack at 5000 K, held it at 3200 K for 4.5 ps, cooled it to 1400 K in 9 ps and then to 100 K, and relaxed it. r²SCAN at 500 eV (PAW, Γ point, dipole correction) then relaxed it for up to 12 steps, towards 0.12 eV/Å. Atoms tagged 0 stayed where the potentials put them, and those tagged 2 moved as one body. The undoped stacks' and crystalline oxides' values were calculated beforehand in the DFT code, with the same PAW files. A threshold shift is the vacuum step of a blank, which is the same stack with a layer of HfO₂, less this stack's.", "check_against_measurements": "This method missed its check: for six elements, differences between mean shifts were 0.32 V off, where 0.25 was allowed and predicting no change gives 0.44. That supports a large change's direction, and not its size. The other quantities are unchecked. No measured shift was compared for Ca. No measured shift was compared for Po.", "limits": "There is no silicon channel, gate metal or fixed charge, and the layer was put at the interface by hand. The potentials have no explicit long-range electrostatics. PET-MAD's energies favour large dipoles more than r²SCAN's do, so it probably exaggerates differences between layers. The slab's free faces can set its gap. The melt's height is fixed by an assumed volume for each oxide, which the added thickness mostly repeats.", "note": "This is one small glass. Its step scatters from glass to glass by 0.6 to 1.2 V, depending on the layer, so only the mean of many is a prediction. A state's shares are as the DFT code divides it among the atoms, and another division would give other shares.", "zero_of_the_shifts": "The blank only adds HfO₂ to HfO₂, which should shift nothing, yet its vacuum step lies 0.26 ± 0.05 V from that of the stack with no layer, for an unknown cause. So the zero of these shifts is unsure by about that much, and those from the blank were mostly more negative than the measured ones.", "threshold_shift_of_all_cells_V": {"mean": -0.968, "standard_error": 0.074, "cells": 127, "mean_from_the_stack_with_no_layer": -0.707}, "r2SCAN": {"vacuum_step_hafnia_less_silica_eV": -0.93, "slab_gap_eV": 2.802, "highest_filled_state_shares": {"O": 0.94, "Si": 0.02, "Hf": 0.03, "Po": 0.0, "Ca": 0.01}, "lowest_empty_state_shares": {"O": 0.5, "Si": 0.02, "Hf": 0.04, "Po": 0.45, "Ca": 0.0}, "threshold_shift_V": -0.485, "largest_force_left_eV_per_angstrom": 0.073, "dopants": {"Ca": {"effective_coordination_number": 5.38, "oxygen_bond_angstrom": 2.356, "share_of_its_oxygens_on_Si": 0.55, "share_of_its_oxygens_on_Hf": 0.6}, "Po": {"effective_coordination_number": 3.78, "oxygen_bond_angstrom": 2.089, "share_of_its_oxygens_on_Si": 0.36, "share_of_its_oxygens_on_Hf": 0.57}}, "Si_O_Si_bridges": 42, "oxygens_on_one_Si": 12, "O_O_bonds": 0}, "structure_from_the_learned_potentials": {"cell_angstrom": [10.5, 10.5, 29.0], "elements": "O O O O O Si Si O Si Si Si O Si Si O O O Si O Si Si O O Si Si Si O O O O O Si O O O O O O O O Si O O O Si O O O O O O O O Si O O O Si Si O Si Si Si O Si O Si O O O O O Hf O O O Hf O Hf O O O O O O O Hf O O O Hf Hf O O O O Hf O O O O O O Hf Hf O Hf O Hf O O Hf O O Hf Hf O O Hf O Hf O Hf O Hf O Hf O O Hf O Hf O O Hf O O O O O O O Hf Hf Po O Ca O O Ca Po O O Po O O Ca Ca O Po O O O O", "tags": "10101100000011110010110100110001001100111010000101011100101101001011011021122222121211221221222121211111111222211122211221121112221212122121121111111111111111111111", "positions_angstrom": [[9.369, 7.39, 10.2], [6.463, 9.793, 5.224], [8.256, 6.029, 12.262], [7.145, 3.904, 5.605], [2.065, 1.612, 14.819], [9.321, 0.776, 8.981], [5.062, 9.721, 6.062], [4.737, 3.018, 6.148], [2.286, 0.317, 6.142], [1.471, 7.931, 7.411], [6.609, 5.971, 8.497], [3.157, 4.156, 7.878], [2.08, 5.198, 12.261], [8.548, 6.087, 10.662], [1.172, 8.111, 9.013], [6.119, 9.076, 16.538], [5.326, 6.929, 8.123], [5.747, 4.28, 6.34], [5.426, 4.424, 13.288], [3.699, 2.698, 7.338], [0.066, 8.538, 10.152], [4.988, 3.044, 10.979], [3.79, 0.089, 5.506], [5.315, 2.977, 12.577], [8.681, 3.822, 6.173], [6.807, 9.943, 8.491], [9.849, 9.951, 9.717], [4.68, 8.623, 11.82], [4.597, 8.189, 5.952], [6.177, 4.528, 7.891], [0.676, 4.201, 8.517], [4.097, 1.985, 10.099], [8.748, 3.639, 7.793], [8.982, 10.395, 5.285], [3.9, 9.245, 14.892], [6.971, 6.072, 10.083], [1.889, 9.407, 6.853], [8.011, 6.479, 7.777], [9.758, 2.172, 9.708], [7.678, 0.745, 8.951], [2.154, 4.012, 9.262], [4.516, 2.015, 8.557], [6.146, 0.126, 14.468], [9.978, 0.842, 7.501], [9.97, 1.032, 5.885], [5.452, 10.163, 7.601], [8.366, 7.775, 5.462], [2.542, 2.544, 9.964], [2.732, 6.909, 7.158], [0.709, 8.732, 11.595], [0.962, 0.732, 5.278], [4.002, 5.949, 15.661], [4.113, 2.054, 13.184], [5.523, 9.175, 15.003], [9.45, 2.54, 5.526], [2.49, 1.681, 7.015], [6.726, 10.329, 11.929], [7.912, 9.303, 5.803], [5.458, 9.771, 11.059], [6.266, 9.156, 9.777], [9.066, 6.73, 6.517], [7.067, 0.71, 13.223], [4.341, 6.862, 6.813], [4.889, 5.607, 5.908], [3.079, 2.79, 14.228], [9.337, 5.275, 5.835], [9.731, 3.665, 9.064], [4.397, 0.481, 10.664], [0.046, 7.358, 6.847], [2.253, 4.956, 10.604], [9.209, 4.692, 10.189], [7.828, 9.237, 7.437], [9.576, 9.392, 22.236], [6.994, 6.186, 19.706], [6.26, 7.885, 14.343], [0.188, 0.642, 21.956], [6.907, 7.641, 23.327], [5.756, 2.392, 23.766], [4.316, 2.39, 22.247], [2.948, 9.383, 23.709], [9.386, 9.389, 20.116], [0.503, 5.892, 23.772], [3.925, 4.391, 18.1], [5.756, 5.895, 23.766], [7.54, 5.475, 14.825], [9.031, 2.384, 20.078], [6.908, 4.142, 23.332], [2.946, 5.886, 23.72], [9.516, 5.884, 20.051], [0.189, 4.14, 21.96], [9.573, 2.392, 22.239], [0.252, 5.692, 18.028], [2.91, 0.64, 21.761], [5.436, 4.14, 21.95], [2.947, 2.382, 23.725], [1.292, 3.951, 18.134], [9.574, 5.892, 22.235], [9.309, 4.1, 18.065], [0.504, 2.389, 23.776], [6.477, 0.778, 18.437], [8.976, 7.062, 17.651], [1.72, 9.326, 19.512], [0.542, 5.691, 12.519], [2.714, 7.625, 19.548], [8.063, 4.329, 19.646], [1.316, 2.222, 20.015], [8.126, 0.428, 19.563], [5.437, 7.638, 21.941], [4.319, 5.888, 22.246], [2.913, 7.628, 21.76], [8.195, 2.396, 23.704], [8.442, 7.616, 19.58], [8.611, 9.163, 15.543], [4.032, 5.829, 20.206], [1.656, 7.637, 23.345], [1.654, 4.137, 23.352], [8.164, 4.142, 21.747], [9.462, 7.048, 14.598], [5.68, 4.537, 15.412], [8.163, 0.646, 21.747], [6.904, 0.642, 23.33], [1.55, 5.957, 19.632], [2.602, 0.623, 19.619], [8.195, 9.392, 23.697], [2.698, 4.086, 19.632], [3.906, 2.329, 19.987], [5.328, 9.492, 18.426], [2.911, 4.13, 21.768], [0.505, 9.39, 23.773], [4.32, 9.388, 22.238], [7.028, 9.029, 19.351], [1.656, 0.638, 23.348], [1.448, 1.142, 17.717], [0.192, 7.642, 21.951], [5.34, 5.716, 18.593], [5.756, 9.392, 23.759], [8.196, 5.896, 23.699], [6.503, 2.937, 16.09], [8.166, 7.64, 21.744], [4.187, 9.605, 20.117], [6.356, 3.881, 18.912], [5.434, 0.642, 21.945], [10.497, 2.405, 18.513], [7.704, 7.26, 15.912], [9.587, 9.158, 13.744], [9.178, 0.92, 17.946], [2.612, 8.683, 12.699], [1.757, 7.203, 17.494], [6.304, 6.048, 16.842], [7.65, 0.858, 16.255], [2.198, 6.716, 15.519], [3.927, 3.34, 15.45], [2.276, 3.864, 13.252], [2.262, 0.058, 16.145], [4.403, 7.642, 18.367], [0.95, 9.412, 14.446], [5.023, 2.437, 17.811], [5.497, 6.609, 12.511], [3.087, 6.38, 12.709], [9.426, 5.185, 13.816], [6.732, 2.248, 12.882], [0.661, 5.371, 15.92], [3.817, 0.305, 17.687], [8.601, 0.661, 13.734]]}, "structure_after_r2SCAN": {"cell_angstrom": [10.5, 10.5, 29.0], "elements": "O O O O O Si Si O Si Si Si O Si Si O O O Si O Si Si O O Si Si Si O O O O O Si O O O O O O O O Si O O O Si O O O O O O O O Si O O O Si Si O Si Si Si O Si O Si O O O O O Hf O O O Hf O Hf O O O O O O O Hf O O O Hf Hf O O O O Hf O O O O O O Hf Hf O Hf O Hf O O Hf O O Hf Hf O O Hf O Hf O Hf O Hf O Hf O O Hf O Hf O O Hf O O O O O O O Hf Hf Po O Ca O O Ca Po O O Po O O Ca Ca O Po O O O O", "tags": "10101100000011110010110100110001001100111010000101011100101101001011011021122222121211221221222121211111111222211122211221121112221212122121121111111111111111111111", "positions_angstrom": [[9.357, 7.413, 10.138], [6.463, 9.793, 5.224], [8.259, 6.108, 12.222], [7.145, 3.904, 5.605], [2.042, 1.73, 14.628], [9.306, 0.795, 8.973], [5.062, 9.721, 6.062], [4.737, 3.018, 6.148], [2.286, 0.317, 6.142], [1.471, 7.931, 7.411], [6.609, 5.971, 8.497], [3.157, 4.156, 7.878], [2.078, 5.351, 12.165], [8.55, 6.115, 10.639], [1.176, 8.133, 9.01], [5.979, 9.209, 16.347], [5.326, 6.929, 8.123], [5.747, 4.28, 6.34], [5.433, 4.577, 13.168], [3.699, 2.698, 7.338], [0.047, 8.557, 10.125], [4.998, 3.217, 10.856], [3.79, 0.089, 5.506], [5.312, 3.138, 12.451], [8.681, 3.822, 6.173], [6.807, 9.943, 8.491], [9.825, 9.966, 9.701], [4.675, 8.759, 11.799], [4.597, 8.189, 5.952], [6.177, 4.528, 7.891], [0.676, 4.201, 8.517], [4.108, 2.076, 10.091], [8.748, 3.639, 7.793], [8.982, 10.395, 5.285], [3.792, 9.357, 14.692], [6.965, 6.09, 10.075], [1.889, 9.407, 6.853], [8.011, 6.479, 7.777], [9.754, 2.183, 9.708], [7.663, 0.761, 8.935], [2.153, 4.044, 9.243], [4.516, 2.015, 8.557], [6.041, 0.256, 14.285], [9.978, 0.842, 7.501], [9.97, 1.032, 5.885], [5.452, 10.163, 7.601], [8.366, 7.775, 5.462], [2.542, 2.596, 9.977], [2.732, 6.909, 7.158], [0.662, 8.774, 11.574], [0.962, 0.732, 5.278], [3.853, 6.038, 15.506], [4.093, 2.226, 13.029], [5.413, 9.292, 14.804], [9.45, 2.54, 5.526], [2.49, 1.681, 7.015], [6.807, 10.405, 11.838], [7.912, 9.303, 5.803], [5.49, 9.868, 11.033], [6.258, 9.165, 9.772], [9.066, 6.73, 6.517], [7.04, 0.851, 13.114], [4.341, 6.862, 6.813], [4.889, 5.607, 5.908], [3.058, 2.92, 14.099], [9.337, 5.275, 5.835], [9.728, 3.676, 9.063], [4.454, 0.602, 10.688], [0.046, 7.358, 6.847], [2.248, 5.047, 10.528], [9.208, 4.714, 10.179], [7.828, 9.237, 7.437], [9.387, 9.554, 22.007], [6.818, 6.346, 19.483], [6.192, 8.01, 14.158], [0.0, 0.805, 21.727], [6.719, 7.804, 23.098], [5.567, 2.554, 23.537], [4.128, 2.552, 22.017], [2.759, 9.546, 23.48], [9.212, 9.549, 19.89], [0.315, 6.055, 23.543], [3.76, 4.549, 17.883], [5.568, 6.058, 23.537], [7.569, 5.589, 14.765], [8.854, 2.549, 19.847], [6.72, 4.305, 23.103], [2.758, 6.049, 23.491], [9.346, 6.045, 19.811], [0.001, 4.303, 21.73], [9.385, 2.555, 22.01], [0.065, 5.863, 17.87], [2.722, 0.803, 21.532], [5.248, 4.302, 21.721], [2.759, 2.545, 23.496], [1.12, 4.137, 17.92], [9.386, 6.055, 22.006], [9.134, 4.27, 17.84], [0.316, 2.552, 23.547], [6.33, 0.932, 18.207], [8.843, 7.231, 17.458], [1.556, 9.499, 19.197], [0.555, 5.847, 12.47], [2.556, 7.806, 19.332], [7.877, 4.486, 19.419], [1.138, 2.384, 19.788], [7.965, 0.59, 19.349], [5.249, 7.801, 21.712], [4.13, 6.051, 22.016], [2.725, 7.79, 21.531], [8.007, 2.558, 23.475], [8.253, 7.786, 19.382], [8.496, 9.319, 15.398], [3.852, 6.0, 19.974], [1.468, 7.8, 23.116], [1.466, 4.3, 23.123], [7.975, 4.304, 21.518], [9.418, 7.242, 14.442], [5.655, 4.693, 15.272], [7.975, 0.809, 21.518], [6.716, 0.805, 23.1], [1.376, 6.143, 19.426], [2.43, 0.797, 19.4], [8.007, 9.555, 23.468], [2.534, 4.255, 19.407], [3.733, 2.489, 19.752], [5.159, 9.658, 18.211], [2.723, 4.292, 21.539], [0.317, 9.552, 23.544], [4.132, 9.551, 22.009], [6.848, 9.19, 19.141], [1.468, 0.8, 23.118], [1.274, 1.329, 17.449], [0.003, 7.805, 21.722], [5.16, 5.892, 18.383], [5.568, 9.554, 23.53], [8.007, 6.058, 23.47], [6.467, 3.094, 15.916], [7.978, 7.802, 21.515], [3.998, 9.748, 19.89], [6.178, 4.048, 18.686], [5.246, 0.804, 21.715], [10.327, 2.575, 18.291], [7.617, 7.413, 15.743], [9.489, 9.314, 13.631], [9.036, 1.068, 17.744], [2.6, 8.826, 12.609], [1.59, 7.335, 17.236], [6.165, 6.241, 16.652], [7.522, 1.011, 16.085], [2.076, 6.792, 15.325], [3.922, 3.432, 15.326], [2.266, 4.034, 13.173], [2.123, 0.193, 15.971], [4.222, 7.811, 18.128], [0.82, 9.622, 14.352], [4.865, 2.588, 17.585], [5.497, 6.727, 12.327], [3.099, 6.531, 12.564], [9.466, 5.327, 13.786], [6.709, 2.373, 12.724], [0.484, 5.467, 15.66], [3.674, 0.488, 17.483], [8.55, 0.832, 13.678]]}, "run_times": ["melt and quench of 2 cells with the learned potential PET-MAD, 64 runs (164 atoms): 1,978 to 8,835 s each on 4 vCPUs (AMD EPYC, Intel Xeon).", "r²SCAN relaxation, 127 runs (164 atoms): 495 to 2,556 s each on 16 vCPUs (AMD EPYC, Intel Xeon).", "HSE06 single point, 4 runs (164 atoms): 1,406 to 2,789 s each on 16 vCPUs (Intel Xeon)."]}